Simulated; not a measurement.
{"formula": "Rb3Ta(O2)4", "space_group": "I-42m", "property": "phonon spectrum", "method": {"name": "harmonic phonons by finite displacements in r²SCAN", "program": "The DFT code for the forces and phonopy 4.13 for the interpolation, with our own scripts for the force constants and sums", "known_error": "In our tests of r²SCAN on insulators without moments, the highest optical frequency at Γ, without any longitudinal shift, was typically 1.3% from the measured one (91 crystals) and the entropy at 298 K 1.2% (62), with nine in ten within about 6 and 4%, but one soft polar mode was 30% too low."}, "notes": ["The force constants are from frozen waves at 7 distinct wavevectors, on a superlattice that is at least 14 Å across.", "The LO–TO splitting is from Born charges and ε∞ found by perturbation theory with r²SCAN.", "The sums over the modes are given whether or not the crystal survives to each temperature, and leave out anharmonicity and thermal expansion.", "An instability between the calculated wavevectors could be missed, as could a weak one to a uniform strain.", "The Debye temperature is that of a Debye spectrum with the same mean frequency, and can lie far from the usual one, which rests on the sound waves.", "The dispersion's lines are in the reciprocal axes of the conventional cell, and run from Γ up to the wave that doubles the primitive cell. A point with * is interpolated, which is least sure for the lowest branches, and can make a real mode imaginary. At ζ = 0 the longitudinal modes have their shift for that direction.", "Wavevectors q are in the reciprocal axes of the conventional cell.", "The values leave out spin–orbit coupling.", "The remaining notes are on the crystal's structure and ground state.", "In a wide-gap oxide of Ti, V, Nb, Ta, Mo or W, the gap in r²SCAN is typically 0 to 15% below the measured edge of absorption, by our tests."], "structure": {"cell": {"a": 7.096, "c": 7.977}, "sites": [["Rb", "2a", 0, 0, 0], ["Rb", "4d", 0, 0.5, 0.25], ["Ta", "2b", 0, 0, 0.5], ["O", "8i", 0.135, 0.135, 0.3153], ["O", "8i", 0.2045, 0.2045, 0.4809]], "relaxed_in": "r²SCAN", "starting_structure": "a calculated one from the Materials Project"}, "values": {"has_imaginary_modes": false, "highest_frequency_cm-1": 901, "optical_frequencies_at_gamma_cm-1": [41, 64, 66, 66, 86, 86, 100, 100, 111, 111, 141, 141, 202, 202, 206, 245, 254, 269, 292, 292, 306, 413, 413, 462, 520, 520, 524, 547, 570, 876, 876, 881, 901], "frequencies_at_zone_boundary_cm-1": {"q = (0, 0, 1)": [20, 39, 39, 60, 60, 66, 73, 73, 77, 96, 101, 115, 115, 126, 126, 205, 205, 215, 250, 251, 284, 289, 289, 312, 414, 414, 460, 529, 529, 530, 558, 574, 877, 877, 882, 899], "q = (1/2, 1/2, 0)": [30, 44, 46, 55, 63, 78, 80, 82, 85, 93, 112, 113, 113, 118, 125, 206, 212, 216, 249, 252, 266, 296, 297, 305, 413, 418, 472, 524, 526, 543, 545, 571, 876, 879, 882, 900], "q = (1/2, 0, 1/2)": [40, 44, 49, 52, 65, 78, 79, 82, 86, 91, 103, 109, 111, 124, 132, 203, 209, 211, 249, 255, 272, 294, 295, 308, 411, 430, 462, 523, 528, 528, 558, 572, 877, 878, 883, 900]}, "dispersion_cm-1": {"(ζ, 0, 0)": {"ζ = 0": [0, 0, 0, 41, 64, 66, 66, 86, 90, 100, 100, 111, 130, 141, 145, 202, 206, 212, 245, 254, 269, 292, 300, 306, 413, 442, 462, 520, 524, 547, 549, 570, 876, 881, 881, 901], "ζ = 1/2": [25, 39, 42, 56, 68, 68, 78, 81, 89, 100, 106, 107, 111, 125, 132, 203, 210, 214, 247, 253, 272, 293, 295, 308, 411, 436, 462, 523, 527, 542, 549, 571, 877, 880, 882, 900], "ζ = 1": [20, 39, 39, 60, 60, 66, 73, 73, 77, 96, 101, 115, 115, 126, 126, 205, 205, 215, 250, 251, 284, 289, 289, 312, 414, 414, 460, 529, 529, 530, 558, 574, 877, 877, 882, 899]}, "(ζ, ζ, 0)": {"ζ = 0": [0, 0, 0, 41, 64, 66, 66, 86, 90, 100, 100, 111, 130, 141, 145, 202, 206, 212, 245, 254, 269, 292, 300, 306, 413, 442, 462, 520, 524, 547, 549, 570, 876, 881, 881, 901], "ζ = 1/4*": [25, 37, 38, 56, 57, 63, 77, 86, 87, 101, 103, 106, 120, 134, 134, 204, 209, 214, 247, 253, 267, 294, 299, 306, 414, 430, 470, 523, 523, 545, 548, 570, 876, 880, 882, 900], "ζ = 1/2": [30, 44, 46, 55, 63, 78, 80, 82, 85, 93, 112, 113, 113, 118, 125, 206, 212, 216, 249, 252, 266, 296, 297, 305, 413, 418, 472, 524, 526, 543, 545, 571, 876, 879, 882, 900]}, "(0, 0, ζ)": {"ζ = 0": [0, 0, 0, 60, 64, 66, 66, 86, 86, 100, 111, 111, 125, 141, 141, 202, 202, 206, 254, 260, 269, 292, 292, 306, 413, 413, 464, 520, 520, 524, 570, 577, 876, 876, 885, 901], "ζ = 1/2": [29, 29, 47, 54, 54, 54, 80, 86, 86, 99, 101, 113, 113, 133, 133, 203, 203, 209, 252, 257, 278, 290, 290, 308, 413, 413, 462, 524, 524, 526, 566, 574, 877, 877, 884, 900], "ζ = 1": [20, 39, 39, 60, 60, 66, 73, 73, 77, 96, 101, 115, 115, 126, 126, 205, 205, 215, 250, 251, 284, 289, 289, 312, 414, 414, 460, 529, 529, 530, 558, 574, 877, 877, 882, 899]}}, "density_of_states": {"bin_width_cm-1": 50, "percent_of_modes": [7, 21, 14, 0, 10, 12, 3, 0, 6, 3, 9, 5, 0, 0, 0, 0, 0, 10, 2]}, "mean_frequency_cm-1": 308, "mean_frequency_by_element_cm-1": {"Rb": 81, "Ta": 188, "O": 408}, "debye_temperature_of_the_mean_frequency_K": 590, "widest_gap_cm-1": 299, "branch_groups": [{"branches": 15, "range_cm-1": [0, 145], "kinetic_energy_percent": {"Rb": 59, "O": 29, "Ta": 13}}, {"branches": 3, "range_cm-1": [202, 216], "kinetic_energy_percent": {"O": 90}}, {"branches": 6, "range_cm-1": [245, 312], "kinetic_energy_percent": {"O": 94}}, {"branches": 2, "range_cm-1": [411, 442], "kinetic_energy_percent": {"O": 92}}, {"branches": 1, "range_cm-1": [460, 473], "kinetic_energy_percent": {"O": 99}}, {"branches": 5, "range_cm-1": [520, 577], "kinetic_energy_percent": {"O": 91}}, {"branches": 3, "range_cm-1": [876, 885], "kinetic_energy_percent": {"O": 100}}, {"branches": 1, "range_cm-1": [899, 901], "kinetic_energy_percent": {"O": 100}}], "zero_point_energy_meV_per_atom": 57.2, "vibrational_free_energy_meV_per_atom": {"50 K": 56, "100 K": 52, "200 K": 35, "298 K": 10, "600 K": -105, "1000 K": -313}, "vibrational_entropy_J_per_K_mol_atoms": {"50 K": 4.6, "100 K": 11.0, "200 K": 21.0, "298 K": 28.4, "600 K": 43.7, "1000 K": 55.8}, "isochoric_heat_capacity_J_per_K_mol_atoms": {"50 K": 6.9, "100 K": 11.7, "200 K": 17.1, "298 K": 19.9, "600 K": 23.2, "1000 K": 24.3}, "isochoric_specific_heat_at_298_K_J_per_g_K": 0.423, "mean_on_site_force_constant_N_per_m": {"Rb": 41, "Ta": 722, "O": 220}, "rms_displacement_along_one_axis_at_298_K_Å": {"Rb": 0.157, "Ta": 0.099, "O": 0.14}, "rms_displacement_along_one_axis_at_0_K_Å": {"Rb": 0.055, "Ta": 0.033, "O": 0.068}, "rms_displacement_by_axis_at_298_K_Å": {"Rb": {"c": 0.194, "perpendicular to c": 0.135}, "Ta": {"c": 0.103, "perpendicular to c": 0.097}, "O": {"c": 0.142, "perpendicular to c": 0.14}}}, "measured": ["The measured highest Raman-active phonon that isn't an LO mode is 831 cm⁻¹, at room temperature, by Raman scattering, on a powder (Haxhillazi, thesis, 2003).", "A measured frequency includes anharmonicity, which a harmonic one leaves out, and a mode that the measurement doesn't see can lie higher."], "ground_state": {"method": "r²SCAN", "program": "dft", "energy_above_hull_meV_per_atom": 96, "magnetic_order": "none"}, "notes_on_the_results": {"notes": ["The optical frequencies at Γ are without the shift of the longitudinal modes, which takes none above the highest.", "The zone's boundary is listed only where a wave doubles the cell. The softest mode there has 94% of its kinetic energy on Rb, and moves the atoms mostly along c. Rb moves furthest."]}, "run_times": {"this_property": ["r²SCAN single point, 15 runs (12 atoms, 4×4×4 k-mesh): 10 to 19 s each on 4 vCPUs (AMD EPYC), summing to 4.0 min.", "r²SCAN single point, 58 runs: from 7 s (24 atoms, 32 k-points) to 30 s (48 atoms, 16 k-points) on 16 vCPUs, summing to 13 min.", "r²SCAN DFPT permittivity and Born charges with their ground state (12 atoms, 75 k-points, further k-points of its own for the field's response): 19 s on 4 vCPUs (Intel Xeon 6975P-C).", "phonopy, phonon spectrum and thermal properties from given force constants (12 atoms): 2 s on 4 vCPUs (AMD EPYC).", "phonopy, phonon density of states from given force constants (12 atoms): 1 s on 4 vCPUs (AMD EPYC).", "phonopy, phonon dispersion from given force constants (12 atoms): 2 s on 4 vCPUs (AMD EPYC).", "Together these used 3.8 vCPU-hours."]}}